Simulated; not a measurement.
{"series": "Oxygen vacancies in amorphous In–Ga–Zn oxides with In:Zn = 2:1", "what_changes": "Ga's share of the cations, and the rate of cooling where the members' names differ in it", "about": "These values are gathered from the members' own records, and the series may have further members that aren't given here. A pair of members is compared in the methods that have both. The methods disagree on it if two put it in opposite orders, each by more than any stated margin, and it's otherwise too close to tell if one is within that margin. Signs are counted likewise. A percentage is null where the mean size is within the margin. Agreement between methods doesn't show that they're right.", "quantities": [{"quantity": "the share of sites that aren't at charge +2 with the Fermi level at the conduction edge, before any hop, in %", "methods_and_checks": ["Plane-wave PAW DFT, in periodic amorphous cells of about 72 metal atoms that a learned potential quenched and r²SCAN relaxed. r²SCAN found the structures, and the hybrids are single points there. DD-PBE0 has 1/ε∞ of exact exchange, and HISS is a double range-separated hybrid. \"HSE06, relaxed\" is no single point, but has each structure converged again in HSE06. At each charge DFT relaxed starting structures about the site, and for a full shell that stayed there a learned potential proposed more. The lowest form at the site was taken, which needn't be the lowest in the cell. Where hops were searched, it then settled, step by step, into any lower minimum that it reaches with its electrons kept, either over less than 0.2 eV or, if that minimum is no hop away, by a way no higher than its lowest hop. Values are for the settled form unless they say otherwise. A vacancy lies at that O site of the perfect film which is left over when all O are matched to those by the least movement, so it can move while trapped electrons stay on some of the same metals. An ionised one often settles at another site, and its main level then includes that move. Annealing, which wasn't done, would let an ionised one find lower sites and the glass close up further about it, and so raise its levels. A formation energy has the Fermi level at the conduction edge, counts O from ½O₂ and H from ½H₂ at rest, and has Kumagai and Oba's correction for a charge's images. A level (q/q′) is the Fermi level at which those charges tie. Levels are counted from the same method's conduction edge in the perfect cell, with its atoms at rest, so a negative one is in the gap and a positive one in the band. A site that traps nothing in r²SCAN counts as a donor in the hybrids too, in which no search was made. From each method's conduction edge, 29 levels lay on average 0.57 eV higher in r²SCAN than in the RPA with G₀W₀'s edge, and 0.40 higher in HSE06 (19 and 14% of G₀W₀'s gap). DD-PBE0's and HISS's differed from the RPA's by 2 and 5% of it (root mean squares), though their gaps are 17% wider. In a larger sample r²SCAN's offset from the RPA was about 60% greater in Ga₂O₃ than in In-rich films, and HSE06's 35% (from seven and eight levels), so both probably understate a fall in levels with Ga. Shallow forms may ionise in a larger cell, and are commonest in films with little Ga. We found no measured thermodynamic level or formation energy of this defect in an amorphous film, so those and their trends with composition are unchecked. In crystalline ZnO, each method makes the vacancy deep, with no stable +1 charge, as is observed. Its filled level's depth there was 32% (1.0 eV) less than its absorption peak's energy in HSE06, which misses our bar of 0.8 eV, and 9 to 11% less in DD-PBE0 and HISS. With no bar set, 53 neutral vacancies' filled levels in amorphous InGaZnO₄ were compared with the mean optical depths of states in two sorts of transistor, which were put down to vacancies only by comparison with DFT. On average HSE06's were 17 and 31% too shallow, DD-PBE0's 36 and 13% too deep, and HISS's within 15%. HSE06's gap of amorphous InGaZnO₄ is 21% under measured ones, and DD-PBE0's and HISS's are 8 to 9% over."], "members": [{"member": "In:Ga:Zn = 2:0:1, cooled at 30 K/ps", "note": "Of 32 sites.", "r²SCAN": 0.0, "HSE06": 0.0, "DD-PBE0": 22.0, "HISS": 22.0}, {"member": "In:Ga:Zn = 2:1:1, cooled at 10 K/ps", "note": "Of 32 sites.", "r²SCAN": 6.0, "HSE06": 19.0, "DD-PBE0": 53.0, "HISS": 50.0}, {"member": "In:Ga:Zn = 2:3:1, cooled at 10 K/ps", "note": "Of 32 sites.", "r²SCAN": 19.0, "HSE06": 38.0, "DD-PBE0": 81.0, "HISS": 62.0}], "agreement": {"margin": 12.0, "all methods": {"on_each_member's_sign": {"agree": 1, "disagree": 0, "too_close_to_tell": 2}, "on_each_pair's_order": {"agree": 1, "disagree": 0, "too_close_to_tell": 2}}, "HSE06 against r²SCAN": {"on_each_member's_sign": {"agree": 1, "disagree": 0, "too_close_to_tell": 2}, "on_each_pair's_order": {"agree": 2, "disagree": 0, "too_close_to_tell": 1}, "mean_difference": 10.7, "mean_absolute_difference_as_percent_of_the_mean_size": null, "mean_absolute_difference_in_changes_between_members_as_percent_of_their_mean_size": 100.0}, "DD-PBE0 against r²SCAN": {"on_each_member's_sign": {"agree": 1, "disagree": 0, "too_close_to_tell": 2}, "on_each_pair's_order": {"agree": 2, "disagree": 0, "too_close_to_tell": 1}, "mean_difference": 43.7, "mean_absolute_difference_as_percent_of_the_mean_size": null, "mean_absolute_difference_in_changes_between_members_as_percent_of_their_mean_size": 210.5}, "HISS against r²SCAN": {"on_each_member's_sign": {"agree": 1, "disagree": 0, "too_close_to_tell": 2}, "on_each_pair's_order": {"agree": 1, "disagree": 0, "too_close_to_tell": 2}, "mean_difference": 36.3, "mean_absolute_difference_as_percent_of_the_mean_size": null, "mean_absolute_difference_in_changes_between_members_as_percent_of_their_mean_size": 115.8}}}, {"quantity": "the mean over sites of the level (+2/0) from the conduction edge, in eV", "methods_and_checks": ["Plane-wave PAW DFT, in periodic amorphous cells of about 72 metal atoms that a learned potential quenched and r²SCAN relaxed. r²SCAN found the structures, and the hybrids are single points there. DD-PBE0 has 1/ε∞ of exact exchange, and HISS is a double range-separated hybrid. \"HSE06, relaxed\" is no single point, but has each structure converged again in HSE06. At each charge DFT relaxed starting structures about the site, and for a full shell that stayed there a learned potential proposed more. The lowest form at the site was taken, which needn't be the lowest in the cell. Where hops were searched, it then settled, step by step, into any lower minimum that it reaches with its electrons kept, either over less than 0.2 eV or, if that minimum is no hop away, by a way no higher than its lowest hop. Values are for the settled form unless they say otherwise. A vacancy lies at that O site of the perfect film which is left over when all O are matched to those by the least movement, so it can move while trapped electrons stay on some of the same metals. An ionised one often settles at another site, and its main level then includes that move. Annealing, which wasn't done, would let an ionised one find lower sites and the glass close up further about it, and so raise its levels. A formation energy has the Fermi level at the conduction edge, counts O from ½O₂ and H from ½H₂ at rest, and has Kumagai and Oba's correction for a charge's images. A level (q/q′) is the Fermi level at which those charges tie. Levels are counted from the same method's conduction edge in the perfect cell, with its atoms at rest, so a negative one is in the gap and a positive one in the band. A site that has no such form, as one that traps nothing, has no value. Two sites of a cell that give the same values, as where they lead to one form, count once. The methods share their sites, so they can agree on a difference that is only the sites' scatter, and the margin is only about one standard error of a difference. From each method's conduction edge, 29 levels lay on average 0.57 eV higher in r²SCAN than in the RPA with G₀W₀'s edge, and 0.40 higher in HSE06 (19 and 14% of G₀W₀'s gap). DD-PBE0's and HISS's differed from the RPA's by 2 and 5% of it (root mean squares), though their gaps are 17% wider. In a larger sample r²SCAN's offset from the RPA was about 60% greater in Ga₂O₃ than in In-rich films, and HSE06's 35% (from seven and eight levels), so both probably understate a fall in levels with Ga. Shallow forms may ionise in a larger cell, and are commonest in films with little Ga. We found no measured thermodynamic level or formation energy of this defect in an amorphous film, so those and their trends with composition are unchecked. In crystalline ZnO, each method makes the vacancy deep, with no stable +1 charge, as is observed. Its filled level's depth there was 32% (1.0 eV) less than its absorption peak's energy in HSE06, which misses our bar of 0.8 eV, and 9 to 11% less in DD-PBE0 and HISS. With no bar set, 53 neutral vacancies' filled levels in amorphous InGaZnO₄ were compared with the mean optical depths of states in two sorts of transistor, which were put down to vacancies only by comparison with DFT. On average HSE06's were 17 and 31% too shallow, DD-PBE0's 36 and 13% too deep, and HISS's within 15%. HSE06's gap of amorphous InGaZnO₄ is 21% under measured ones, and DD-PBE0's and HISS's are 8 to 9% over."], "members": [{"member": "In:Ga:Zn = 2:0:1, cooled at 30 K/ps", "note": "Over 21 of 32 sites, with a standard error of about 0.07. It leaves out the 9 at which r²SCAN traps nothing, which probably lowers it. At 1 of the film's sites the form at charge 0 lies over 1 eV above another trap that its search found, and such sites raise the mean. At 8 of those 21 sites it rests on a form that is shallow in r²SCAN, with a filled level over the conduction edge or within 0.3 eV of it, and half or more of such forms ionised in a larger cell.", "r²SCAN": 0.74, "HSE06": 0.58, "DD-PBE0": 0.29, "HISS": 0.31, "HSE06, relaxed": 0.54}, {"member": "In:Ga:Zn = 2:1:1, cooled at 10 K/ps", "note": "Over 32 of 32 sites, with a standard error of about 0.06. At 2 of those 32 sites it rests on a form that is shallow in r²SCAN, with a filled level over the conduction edge or within 0.3 eV of it, and half or more of such forms ionised in a larger cell.", "r²SCAN": 0.47, "HSE06": 0.29, "DD-PBE0": -0.06, "HISS": 0.0, "HSE06, relaxed": 0.26}, {"member": "In:Ga:Zn = 2:3:1, cooled at 10 K/ps", "note": "Over 32 of 32 sites, with a standard error of about 0.08. At 1 of those 32 sites it rests on a form that is shallow in r²SCAN, with a filled level over the conduction edge or within 0.3 eV of it, and half or more of such forms ionised in a larger cell.", "r²SCAN": 0.3, "HSE06": 0.09, "DD-PBE0": -0.32, "HISS": -0.22, "HSE06, relaxed": 0.05}], "agreement": {"margin": 0.11, "all methods": {"on_each_member's_sign": {"agree": 1, "disagree": 1, "too_close_to_tell": 1}, "on_each_pair's_order": {"agree": 3, "disagree": 0}}, "HSE06 against r²SCAN": {"on_each_member's_sign": {"agree": 2, "disagree": 0, "too_close_to_tell": 1}, "on_each_pair's_order": {"agree": 3, "disagree": 0}, "mean_difference": -0.183, "mean_absolute_difference_as_percent_of_the_mean_size": 36.4, "mean_absolute_difference_in_changes_between_members_as_percent_of_their_mean_size": 11.4}, "DD-PBE0 against r²SCAN": {"on_each_member's_sign": {"agree": 1, "disagree": 1, "too_close_to_tell": 1}, "on_each_pair's_order": {"agree": 3, "disagree": 0}, "mean_difference": -0.533, "mean_absolute_difference_as_percent_of_the_mean_size": 106.0, "mean_absolute_difference_in_changes_between_members_as_percent_of_their_mean_size": 38.6}, "HISS against r²SCAN": {"on_each_member's_sign": {"agree": 1, "disagree": 1, "too_close_to_tell": 1}, "on_each_pair's_order": {"agree": 3, "disagree": 0}, "mean_difference": -0.473, "mean_absolute_difference_as_percent_of_the_mean_size": 94.0, "mean_absolute_difference_in_changes_between_members_as_percent_of_their_mean_size": 20.5}, "HSE06, relaxed against r²SCAN": {"on_each_member's_sign": {"agree": 2, "disagree": 0, "too_close_to_tell": 1}, "on_each_pair's_order": {"agree": 3, "disagree": 0}, "mean_difference": -0.22, "mean_absolute_difference_as_percent_of_the_mean_size": 43.7, "mean_absolute_difference_in_changes_between_members_as_percent_of_their_mean_size": 11.4}}}, {"quantity": "the mean over sites of the level (+2/0) from the conduction edge once each charge has made the most downhill of its lowest few hops, if any, in eV", "methods_and_checks": ["Plane-wave PAW DFT, in periodic amorphous cells of about 72 metal atoms that a learned potential quenched and r²SCAN relaxed. r²SCAN found the structures, and the hybrids are single points there. DD-PBE0 has 1/ε∞ of exact exchange, and HISS is a double range-separated hybrid. \"HSE06, relaxed\" is no single point, but has each structure converged again in HSE06. At each charge DFT relaxed starting structures about the site, and for a full shell that stayed there a learned potential proposed more. The lowest form at the site was taken, which needn't be the lowest in the cell. Where hops were searched, it then settled, step by step, into any lower minimum that it reaches with its electrons kept, either over less than 0.2 eV or, if that minimum is no hop away, by a way no higher than its lowest hop. Values are for the settled form unless they say otherwise. A vacancy lies at that O site of the perfect film which is left over when all O are matched to those by the least movement, so it can move while trapped electrons stay on some of the same metals. An ionised one often settles at another site, and its main level then includes that move. Annealing, which wasn't done, would let an ionised one find lower sites and the glass close up further about it, and so raise its levels. A formation energy has the Fermi level at the conduction edge, counts O from ½O₂ and H from ½H₂ at rest, and has Kumagai and Oba's correction for a charge's images. A level (q/q′) is the Fermi level at which those charges tie. Levels are counted from the same method's conduction edge in the perfect cell, with its atoms at rest, so a negative one is in the gap and a positive one in the band. A site that has no such form, as one that traps nothing, has no value. Two sites of a cell that give the same values, as where they lead to one form, count once. The methods share their sites, so they can agree on a difference that is only the sites' scatter, and the margin is only about one standard error of a difference. From each method's conduction edge, 29 levels lay on average 0.57 eV higher in r²SCAN than in the RPA with G₀W₀'s edge, and 0.40 higher in HSE06 (19 and 14% of G₀W₀'s gap). DD-PBE0's and HISS's differed from the RPA's by 2 and 5% of it (root mean squares), though their gaps are 17% wider. In a larger sample r²SCAN's offset from the RPA was about 60% greater in Ga₂O₃ than in In-rich films, and HSE06's 35% (from seven and eight levels), so both probably understate a fall in levels with Ga. Shallow forms may ionise in a larger cell, and are commonest in films with little Ga. We found no measured thermodynamic level or formation energy of this defect in an amorphous film, so those and their trends with composition are unchecked. In crystalline ZnO, each method makes the vacancy deep, with no stable +1 charge, as is observed. Its filled level's depth there was 32% (1.0 eV) less than its absorption peak's energy in HSE06, which misses our bar of 0.8 eV, and 9 to 11% less in DD-PBE0 and HISS. With no bar set, 53 neutral vacancies' filled levels in amorphous InGaZnO₄ were compared with the mean optical depths of states in two sorts of transistor, which were put down to vacancies only by comparison with DFT. On average HSE06's were 17 and 31% too shallow, DD-PBE0's 36 and 13% too deep, and HISS's within 15%. HSE06's gap of amorphous InGaZnO₄ is 21% under measured ones, and DD-PBE0's and HISS's are 8 to 9% over."], "members": [{"member": "In:Ga:Zn = 2:0:1, cooled at 30 K/ps", "note": "Over 20 of 32 sites, with a standard error of about 0.06. It leaves out the 9 at which r²SCAN traps nothing, which probably lowers it. At 1 of the film's sites the form at charge 0 lies over 1 eV above another trap that its search found, and such sites raise the mean. At 7 of those 20 sites it rests on a form that is shallow in r²SCAN, with a filled level over the conduction edge or within 0.3 eV of it, and half or more of such forms ionised in a larger cell.", "r²SCAN": 0.86, "HSE06": 0.72, "DD-PBE0": 0.43, "HISS": 0.46, "HSE06, relaxed": 0.67}, {"member": "In:Ga:Zn = 2:1:1, cooled at 10 K/ps", "note": "Over 30 of 32 sites, with a standard error of about 0.05. At 2 of those 30 sites it rests on a form that is shallow in r²SCAN, with a filled level over the conduction edge or within 0.3 eV of it, and half or more of such forms ionised in a larger cell.", "r²SCAN": 0.6, "HSE06": 0.42, "DD-PBE0": 0.07, "HISS": 0.14, "HSE06, relaxed": 0.38}, {"member": "In:Ga:Zn = 2:3:1, cooled at 10 K/ps", "note": "Over 32 of 32 sites, with a standard error of about 0.06. At 1 of those 32 sites it rests on a form that is shallow in r²SCAN, with a filled level over the conduction edge or within 0.3 eV of it, and half or more of such forms ionised in a larger cell.", "r²SCAN": 0.41, "HSE06": 0.21, "DD-PBE0": -0.21, "HISS": -0.09, "HSE06, relaxed": 0.17}], "agreement": {"margin": 0.09, "all methods": {"on_each_member's_sign": {"agree": 1, "disagree": 1, "too_close_to_tell": 1}, "on_each_pair's_order": {"agree": 3, "disagree": 0}}, "HSE06 against r²SCAN": {"on_each_member's_sign": {"agree": 3, "disagree": 0}, "on_each_pair's_order": {"agree": 3, "disagree": 0}, "mean_difference": -0.173, "mean_absolute_difference_as_percent_of_the_mean_size": 27.8, "mean_absolute_difference_in_changes_between_members_as_percent_of_their_mean_size": 13.3}, "DD-PBE0 against r²SCAN": {"on_each_member's_sign": {"agree": 1, "disagree": 1, "too_close_to_tell": 1}, "on_each_pair's_order": {"agree": 3, "disagree": 0}, "mean_difference": -0.527, "mean_absolute_difference_as_percent_of_the_mean_size": 84.5, "mean_absolute_difference_in_changes_between_members_as_percent_of_their_mean_size": 42.2}, "HISS against r²SCAN": {"on_each_member's_sign": {"agree": 2, "disagree": 0, "too_close_to_tell": 1}, "on_each_pair's_order": {"agree": 3, "disagree": 0}, "mean_difference": -0.453, "mean_absolute_difference_as_percent_of_the_mean_size": 72.7, "mean_absolute_difference_in_changes_between_members_as_percent_of_their_mean_size": 22.2}, "HSE06, relaxed against r²SCAN": {"on_each_member's_sign": {"agree": 3, "disagree": 0}, "on_each_pair's_order": {"agree": 3, "disagree": 0}, "mean_difference": -0.217, "mean_absolute_difference_as_percent_of_the_mean_size": 34.8, "mean_absolute_difference_in_changes_between_members_as_percent_of_their_mean_size": 11.1}}}, {"quantity": "the mean over sites of the level (+2/0) from the conduction edge with both charges at the chosen site, before any settling elsewhere, in eV", "methods_and_checks": ["Plane-wave PAW DFT, in periodic amorphous cells of about 72 metal atoms that a learned potential quenched and r²SCAN relaxed. r²SCAN found the structures, and the hybrids are single points there. DD-PBE0 has 1/ε∞ of exact exchange, and HISS is a double range-separated hybrid. \"HSE06, relaxed\" is no single point, but has each structure converged again in HSE06. At each charge DFT relaxed starting structures about the site, and for a full shell that stayed there a learned potential proposed more. The lowest form at the site was taken, which needn't be the lowest in the cell. Where hops were searched, it then settled, step by step, into any lower minimum that it reaches with its electrons kept, either over less than 0.2 eV or, if that minimum is no hop away, by a way no higher than its lowest hop. Values are for the settled form unless they say otherwise. A vacancy lies at that O site of the perfect film which is left over when all O are matched to those by the least movement, so it can move while trapped electrons stay on some of the same metals. An ionised one often settles at another site, and its main level then includes that move. Annealing, which wasn't done, would let an ionised one find lower sites and the glass close up further about it, and so raise its levels. A formation energy has the Fermi level at the conduction edge, counts O from ½O₂ and H from ½H₂ at rest, and has Kumagai and Oba's correction for a charge's images. A level (q/q′) is the Fermi level at which those charges tie. Levels are counted from the same method's conduction edge in the perfect cell, with its atoms at rest, so a negative one is in the gap and a positive one in the band. A site that has no such form, as one that traps nothing, has no value. Two sites of a cell that give the same values, as where they lead to one form, count once. The methods share their sites, so they can agree on a difference that is only the sites' scatter, and the margin is only about one standard error of a difference. From each method's conduction edge, 29 levels lay on average 0.57 eV higher in r²SCAN than in the RPA with G₀W₀'s edge, and 0.40 higher in HSE06 (19 and 14% of G₀W₀'s gap). DD-PBE0's and HISS's differed from the RPA's by 2 and 5% of it (root mean squares), though their gaps are 17% wider. In a larger sample r²SCAN's offset from the RPA was about 60% greater in Ga₂O₃ than in In-rich films, and HSE06's 35% (from seven and eight levels), so both probably understate a fall in levels with Ga. Shallow forms may ionise in a larger cell, and are commonest in films with little Ga. We found no measured thermodynamic level or formation energy of this defect in an amorphous film, so those and their trends with composition are unchecked. In crystalline ZnO, each method makes the vacancy deep, with no stable +1 charge, as is observed. Its filled level's depth there was 32% (1.0 eV) less than its absorption peak's energy in HSE06, which misses our bar of 0.8 eV, and 9 to 11% less in DD-PBE0 and HISS. With no bar set, 53 neutral vacancies' filled levels in amorphous InGaZnO₄ were compared with the mean optical depths of states in two sorts of transistor, which were put down to vacancies only by comparison with DFT. On average HSE06's were 17 and 31% too shallow, DD-PBE0's 36 and 13% too deep, and HISS's within 15%. HSE06's gap of amorphous InGaZnO₄ is 21% under measured ones, and DD-PBE0's and HISS's are 8 to 9% over."], "members": [{"member": "In:Ga:Zn = 2:0:1, cooled at 30 K/ps", "note": "Over 19 of 32 sites, with a standard error of about 0.09. It leaves out the 9 at which r²SCAN traps nothing, which probably lowers it. At 1 of the film's sites the form at charge 0 lies over 1 eV above another trap that its search found, and such sites raise the mean. At 7 of those 19 sites it rests on a form that is shallow in r²SCAN, with a filled level over the conduction edge or within 0.3 eV of it, and half or more of such forms ionised in a larger cell.", "r²SCAN": 0.53, "HSE06": 0.35, "DD-PBE0": 0.07, "HISS": 0.05, "HSE06, relaxed": 0.31}, {"member": "In:Ga:Zn = 2:1:1, cooled at 10 K/ps", "note": "Over 30 of 32 sites, with a standard error of about 0.06. At 2 of those 30 sites it rests on a form that is shallow in r²SCAN, with a filled level over the conduction edge or within 0.3 eV of it, and half or more of such forms ionised in a larger cell.", "r²SCAN": 0.2, "HSE06": 0.01, "DD-PBE0": -0.35, "HISS": -0.32, "HSE06, relaxed": -0.03}, {"member": "In:Ga:Zn = 2:3:1, cooled at 10 K/ps", "note": "Over 32 of 32 sites, with a standard error of about 0.07. At 1 of those 32 sites it rests on a form that is shallow in r²SCAN, with a filled level over the conduction edge or within 0.3 eV of it, and half or more of such forms ionised in a larger cell.", "r²SCAN": 0.13, "HSE06": -0.08, "DD-PBE0": -0.49, "HISS": -0.39, "HSE06, relaxed": -0.12}], "agreement": {"margin": 0.12, "all methods": {"on_each_member's_sign": {"agree": 0, "disagree": 2, "too_close_to_tell": 1}, "on_each_pair's_order": {"agree": 2, "disagree": 0, "too_close_to_tell": 1}}, "HSE06 against r²SCAN": {"on_each_member's_sign": {"agree": 1, "disagree": 0, "too_close_to_tell": 2}, "on_each_pair's_order": {"agree": 2, "disagree": 0, "too_close_to_tell": 1}, "mean_difference": -0.193, "mean_absolute_difference_as_percent_of_the_mean_size": 67.4, "mean_absolute_difference_in_changes_between_members_as_percent_of_their_mean_size": 7.5}, "DD-PBE0 against r²SCAN": {"on_each_member's_sign": {"agree": 0, "disagree": 2, "too_close_to_tell": 1}, "on_each_pair's_order": {"agree": 2, "disagree": 0, "too_close_to_tell": 1}, "mean_difference": -0.543, "mean_absolute_difference_as_percent_of_the_mean_size": 189.5, "mean_absolute_difference_in_changes_between_members_as_percent_of_their_mean_size": 40.0}, "HISS against r²SCAN": {"on_each_member's_sign": {"agree": 0, "disagree": 2, "too_close_to_tell": 1}, "on_each_pair's_order": {"agree": 2, "disagree": 0, "too_close_to_tell": 1}, "mean_difference": -0.507, "mean_absolute_difference_as_percent_of_the_mean_size": 176.7, "mean_absolute_difference_in_changes_between_members_as_percent_of_their_mean_size": 10.0}, "HSE06, relaxed against r²SCAN": {"on_each_member's_sign": {"agree": 1, "disagree": 0, "too_close_to_tell": 2}, "on_each_pair's_order": {"agree": 2, "disagree": 0, "too_close_to_tell": 1}, "mean_difference": -0.233, "mean_absolute_difference_as_percent_of_the_mean_size": 81.4, "mean_absolute_difference_in_changes_between_members_as_percent_of_their_mean_size": 7.5}}}, {"quantity": "the mean over sites of the formation energy at charge +2, in eV", "methods_and_checks": ["Plane-wave PAW DFT, in periodic amorphous cells of about 72 metal atoms that a learned potential quenched and r²SCAN relaxed. r²SCAN found the structures, and the hybrids are single points there. DD-PBE0 has 1/ε∞ of exact exchange, and HISS is a double range-separated hybrid. \"HSE06, relaxed\" is no single point, but has each structure converged again in HSE06. At each charge DFT relaxed starting structures about the site, and for a full shell that stayed there a learned potential proposed more. The lowest form at the site was taken, which needn't be the lowest in the cell. Where hops were searched, it then settled, step by step, into any lower minimum that it reaches with its electrons kept, either over less than 0.2 eV or, if that minimum is no hop away, by a way no higher than its lowest hop. Values are for the settled form unless they say otherwise. A vacancy lies at that O site of the perfect film which is left over when all O are matched to those by the least movement, so it can move while trapped electrons stay on some of the same metals. An ionised one often settles at another site, and its main level then includes that move. Annealing, which wasn't done, would let an ionised one find lower sites and the glass close up further about it, and so raise its levels. A formation energy has the Fermi level at the conduction edge, counts O from ½O₂ and H from ½H₂ at rest, and has Kumagai and Oba's correction for a charge's images. A level (q/q′) is the Fermi level at which those charges tie. Levels are counted from the same method's conduction edge in the perfect cell, with its atoms at rest, so a negative one is in the gap and a positive one in the band. A site that has no such form, as one that traps nothing, has no value. Two sites of a cell that give the same values, as where they lead to one form, count once. The methods share their sites, so they can agree on a difference that is only the sites' scatter, and the margin is only about one standard error of a difference. From each method's conduction edge, 29 levels lay on average 0.57 eV higher in r²SCAN than in the RPA with G₀W₀'s edge, and 0.40 higher in HSE06 (19 and 14% of G₀W₀'s gap). DD-PBE0's and HISS's differed from the RPA's by 2 and 5% of it (root mean squares), though their gaps are 17% wider. In a larger sample r²SCAN's offset from the RPA was about 60% greater in Ga₂O₃ than in In-rich films, and HSE06's 35% (from seven and eight levels), so both probably understate a fall in levels with Ga. Shallow forms may ionise in a larger cell, and are commonest in films with little Ga. We found no measured thermodynamic level or formation energy of this defect in an amorphous film, so those and their trends with composition are unchecked. In crystalline ZnO, each method makes the vacancy deep, with no stable +1 charge, as is observed. Its filled level's depth there was 32% (1.0 eV) less than its absorption peak's energy in HSE06, which misses our bar of 0.8 eV, and 9 to 11% less in DD-PBE0 and HISS. With no bar set, 53 neutral vacancies' filled levels in amorphous InGaZnO₄ were compared with the mean optical depths of states in two sorts of transistor, which were put down to vacancies only by comparison with DFT. On average HSE06's were 17 and 31% too shallow, DD-PBE0's 36 and 13% too deep, and HISS's within 15%. HSE06's gap of amorphous InGaZnO₄ is 21% under measured ones, and DD-PBE0's and HISS's are 8 to 9% over."], "members": [{"member": "In:Ga:Zn = 2:0:1, cooled at 30 K/ps", "note": "Over 31 of 32 sites, with a standard error of about 0.08.", "r²SCAN": 1.8, "HSE06": 1.9, "DD-PBE0": 2.49, "HISS": 2.9, "HSE06, relaxed": 1.98}, {"member": "In:Ga:Zn = 2:1:1, cooled at 10 K/ps", "note": "Over 31 of 32 sites, with a standard error of about 0.13.", "r²SCAN": 2.69, "HSE06": 2.86, "DD-PBE0": 3.63, "HISS": 3.92, "HSE06, relaxed": 2.94}, {"member": "In:Ga:Zn = 2:3:1, cooled at 10 K/ps", "note": "Over 32 of 32 sites, with a standard error of about 0.14.", "r²SCAN": 3.06, "HSE06": 3.27, "DD-PBE0": 4.17, "HISS": 4.31, "HSE06, relaxed": 3.35}], "agreement": {"margin": 0.2, "all methods": {"on_each_member's_sign": {"agree": 3, "disagree": 0}, "on_each_pair's_order": {"agree": 3, "disagree": 0}}, "HSE06 against r²SCAN": {"on_each_member's_sign": {"agree": 3, "disagree": 0}, "on_each_pair's_order": {"agree": 3, "disagree": 0}, "mean_difference": 0.16, "mean_absolute_difference_as_percent_of_the_mean_size": 6.4, "mean_absolute_difference_in_changes_between_members_as_percent_of_their_mean_size": 8.7}, "DD-PBE0 against r²SCAN": {"on_each_member's_sign": {"agree": 3, "disagree": 0}, "on_each_pair's_order": {"agree": 3, "disagree": 0}, "mean_difference": 0.913, "mean_absolute_difference_as_percent_of_the_mean_size": 36.3, "mean_absolute_difference_in_changes_between_members_as_percent_of_their_mean_size": 33.3}, "HISS against r²SCAN": {"on_each_member's_sign": {"agree": 3, "disagree": 0}, "on_each_pair's_order": {"agree": 3, "disagree": 0}, "mean_difference": 1.19, "mean_absolute_difference_as_percent_of_the_mean_size": 47.4, "mean_absolute_difference_in_changes_between_members_as_percent_of_their_mean_size": 11.9}, "HSE06, relaxed against r²SCAN": {"on_each_member's_sign": {"agree": 3, "disagree": 0}, "on_each_pair's_order": {"agree": 3, "disagree": 0}, "mean_difference": 0.24, "mean_absolute_difference_as_percent_of_the_mean_size": 9.5, "mean_absolute_difference_in_changes_between_members_as_percent_of_their_mean_size": 8.7}}}, {"quantity": "the mean over sites of the formation energy at charge 0, in eV", "methods_and_checks": ["Plane-wave PAW DFT, in periodic amorphous cells of about 72 metal atoms that a learned potential quenched and r²SCAN relaxed. r²SCAN found the structures, and the hybrids are single points there. DD-PBE0 has 1/ε∞ of exact exchange, and HISS is a double range-separated hybrid. \"HSE06, relaxed\" is no single point, but has each structure converged again in HSE06. At each charge DFT relaxed starting structures about the site, and for a full shell that stayed there a learned potential proposed more. The lowest form at the site was taken, which needn't be the lowest in the cell. Where hops were searched, it then settled, step by step, into any lower minimum that it reaches with its electrons kept, either over less than 0.2 eV or, if that minimum is no hop away, by a way no higher than its lowest hop. Values are for the settled form unless they say otherwise. A vacancy lies at that O site of the perfect film which is left over when all O are matched to those by the least movement, so it can move while trapped electrons stay on some of the same metals. An ionised one often settles at another site, and its main level then includes that move. Annealing, which wasn't done, would let an ionised one find lower sites and the glass close up further about it, and so raise its levels. A formation energy has the Fermi level at the conduction edge, counts O from ½O₂ and H from ½H₂ at rest, and has Kumagai and Oba's correction for a charge's images. A level (q/q′) is the Fermi level at which those charges tie. Levels are counted from the same method's conduction edge in the perfect cell, with its atoms at rest, so a negative one is in the gap and a positive one in the band. A site that has no such form, as one that traps nothing, has no value. Two sites of a cell that give the same values, as where they lead to one form, count once. The methods share their sites, so they can agree on a difference that is only the sites' scatter, and the margin is only about one standard error of a difference. From each method's conduction edge, 29 levels lay on average 0.57 eV higher in r²SCAN than in the RPA with G₀W₀'s edge, and 0.40 higher in HSE06 (19 and 14% of G₀W₀'s gap). DD-PBE0's and HISS's differed from the RPA's by 2 and 5% of it (root mean squares), though their gaps are 17% wider. In a larger sample r²SCAN's offset from the RPA was about 60% greater in Ga₂O₃ than in In-rich films, and HSE06's 35% (from seven and eight levels), so both probably understate a fall in levels with Ga. Shallow forms may ionise in a larger cell, and are commonest in films with little Ga. We found no measured thermodynamic level or formation energy of this defect in an amorphous film, so those and their trends with composition are unchecked. In crystalline ZnO, each method makes the vacancy deep, with no stable +1 charge, as is observed. Its filled level's depth there was 32% (1.0 eV) less than its absorption peak's energy in HSE06, which misses our bar of 0.8 eV, and 9 to 11% less in DD-PBE0 and HISS. With no bar set, 53 neutral vacancies' filled levels in amorphous InGaZnO₄ were compared with the mean optical depths of states in two sorts of transistor, which were put down to vacancies only by comparison with DFT. On average HSE06's were 17 and 31% too shallow, DD-PBE0's 36 and 13% too deep, and HISS's within 15%. HSE06's gap of amorphous InGaZnO₄ is 21% under measured ones, and DD-PBE0's and HISS's are 8 to 9% over."], "members": [{"member": "In:Ga:Zn = 2:0:1, cooled at 30 K/ps", "note": "Over 21 of 32 sites, with a standard error of about 0.09. At 1 of the film's sites the form at charge 0 lies over 1 eV above another trap that its search found, and such sites raise the mean. At 8 of those 21 sites it rests on a form that is shallow in r²SCAN, with a filled level over the conduction edge or within 0.3 eV of it, and half or more of such forms ionised in a larger cell.", "HSE06": 3.09, "DD-PBE0": 3.1, "HISS": 3.54, "HSE06, relaxed": 3.08}, {"member": "In:Ga:Zn = 2:1:1, cooled at 10 K/ps", "note": "Over 32 of 32 sites, with a standard error of about 0.07. At 2 of those 32 sites it rests on a form that is shallow in r²SCAN, with a filled level over the conduction edge or within 0.3 eV of it, and half or more of such forms ionised in a larger cell.", "r²SCAN": 3.62, "HSE06": 3.44, "DD-PBE0": 3.49, "HISS": 3.9, "HSE06, relaxed": 3.44}, {"member": "In:Ga:Zn = 2:3:1, cooled at 10 K/ps", "note": "Over 32 of 32 sites, with a standard error of about 0.08. At 1 of those 32 sites it rests on a form that is shallow in r²SCAN, with a filled level over the conduction edge or within 0.3 eV of it, and half or more of such forms ionised in a larger cell.", "r²SCAN": 3.66, "HSE06": 3.46, "DD-PBE0": 3.53, "HISS": 3.88, "HSE06, relaxed": 3.46}]}, {"quantity": "the mean over sites of the trapped electrons' Kohn–Sham level, where it's the highest filled one, at charge 0, from the conduction edge, in eV", "methods_and_checks": ["Plane-wave PAW DFT, in periodic amorphous cells of about 72 metal atoms that a learned potential quenched and r²SCAN relaxed. r²SCAN found the structures, and the hybrids are single points there. DD-PBE0 has 1/ε∞ of exact exchange, and HISS is a double range-separated hybrid. \"HSE06, relaxed\" is no single point, but has each structure converged again in HSE06. At each charge DFT relaxed starting structures about the site, and for a full shell that stayed there a learned potential proposed more. The lowest form at the site was taken, which needn't be the lowest in the cell. Where hops were searched, it then settled, step by step, into any lower minimum that it reaches with its electrons kept, either over less than 0.2 eV or, if that minimum is no hop away, by a way no higher than its lowest hop. Values are for the settled form unless they say otherwise. A vacancy lies at that O site of the perfect film which is left over when all O are matched to those by the least movement, so it can move while trapped electrons stay on some of the same metals. An ionised one often settles at another site, and its main level then includes that move. Annealing, which wasn't done, would let an ionised one find lower sites and the glass close up further about it, and so raise its levels. A formation energy has the Fermi level at the conduction edge, counts O from ½O₂ and H from ½H₂ at rest, and has Kumagai and Oba's correction for a charge's images. A level (q/q′) is the Fermi level at which those charges tie. Levels are counted from the same method's conduction edge in the perfect cell, with its atoms at rest, so a negative one is in the gap and a positive one in the band. A site that has no such form, as one that traps nothing, has no value. Two sites of a cell that give the same values, as where they lead to one form, count once. The methods share their sites, so they can agree on a difference that is only the sites' scatter, and the margin is only about one standard error of a difference. From each method's conduction edge, 29 levels lay on average 0.57 eV higher in r²SCAN than in the RPA with G₀W₀'s edge, and 0.40 higher in HSE06 (19 and 14% of G₀W₀'s gap). DD-PBE0's and HISS's differed from the RPA's by 2 and 5% of it (root mean squares), though their gaps are 17% wider. In a larger sample r²SCAN's offset from the RPA was about 60% greater in Ga₂O₃ than in In-rich films, and HSE06's 35% (from seven and eight levels), so both probably understate a fall in levels with Ga. Shallow forms may ionise in a larger cell, and are commonest in films with little Ga. We found no measured thermodynamic level or formation energy of this defect in an amorphous film, so those and their trends with composition are unchecked. In crystalline ZnO, each method makes the vacancy deep, with no stable +1 charge, as is observed. Its filled level's depth there was 32% (1.0 eV) less than its absorption peak's energy in HSE06, which misses our bar of 0.8 eV, and 9 to 11% less in DD-PBE0 and HISS. With no bar set, 53 neutral vacancies' filled levels in amorphous InGaZnO₄ were compared with the mean optical depths of states in two sorts of transistor, which were put down to vacancies only by comparison with DFT. On average HSE06's were 17 and 31% too shallow, DD-PBE0's 36 and 13% too deep, and HISS's within 15%. HSE06's gap of amorphous InGaZnO₄ is 21% under measured ones, and DD-PBE0's and HISS's are 8 to 9% over."], "members": [{"member": "In:Ga:Zn = 2:0:1, cooled at 30 K/ps", "note": "Over 21 of 32 sites, with a standard error of about 0.07. It leaves out any site whose level is buried in the valence band in one of these methods, and so may be too shallow. At 8 of those 21 sites it rests on a form that is shallow in r²SCAN, with a filled level over the conduction edge or within 0.3 eV of it, and half or more of such forms ionised in a larger cell.", "r²SCAN": -0.32, "HSE06": -0.8, "DD-PBE0": -1.41, "HISS": -1.24, "HSE06, relaxed": -0.93}, {"member": "In:Ga:Zn = 2:1:1, cooled at 10 K/ps", "note": "Over 31 of 32 sites, with a standard error of about 0.06. It leaves out any site whose level is buried in the valence band in one of these methods, and so may be too shallow. At 2 of those 31 sites it rests on a form that is shallow in r²SCAN, with a filled level over the conduction edge or within 0.3 eV of it, and half or more of such forms ionised in a larger cell.", "r²SCAN": -0.69, "HSE06": -1.27, "DD-PBE0": -2.05, "HISS": -1.8, "HSE06, relaxed": -1.35}, {"member": "In:Ga:Zn = 2:3:1, cooled at 10 K/ps", "note": "Over 30 of 32 sites, with a standard error of about 0.09. It leaves out any site whose level is buried in the valence band in one of these methods, and so may be too shallow. At 1 of those 30 sites it rests on a form that is shallow in r²SCAN, with a filled level over the conduction edge or within 0.3 eV of it, and half or more of such forms ionised in a larger cell.", "r²SCAN": -0.91, "HSE06": -1.53, "DD-PBE0": -2.43, "HISS": -2.08, "HSE06, relaxed": -1.62}], "agreement": {"margin": 0.13, "all methods": {"on_each_member's_sign": {"agree": 3, "disagree": 0}, "on_each_pair's_order": {"agree": 3, "disagree": 0}}, "HSE06 against r²SCAN": {"on_each_member's_sign": {"agree": 3, "disagree": 0}, "on_each_pair's_order": {"agree": 3, "disagree": 0}, "mean_difference": -0.56, "mean_absolute_difference_as_percent_of_the_mean_size": 87.5, "mean_absolute_difference_in_changes_between_members_as_percent_of_their_mean_size": 23.7}, "DD-PBE0 against r²SCAN": {"on_each_member's_sign": {"agree": 3, "disagree": 0}, "on_each_pair's_order": {"agree": 3, "disagree": 0}, "mean_difference": -1.32, "mean_absolute_difference_as_percent_of_the_mean_size": 206.8, "mean_absolute_difference_in_changes_between_members_as_percent_of_their_mean_size": 72.9}, "HISS against r²SCAN": {"on_each_member's_sign": {"agree": 3, "disagree": 0}, "on_each_pair's_order": {"agree": 3, "disagree": 0}, "mean_difference": -1.07, "mean_absolute_difference_as_percent_of_the_mean_size": 166.7, "mean_absolute_difference_in_changes_between_members_as_percent_of_their_mean_size": 42.4}, "HSE06, relaxed against r²SCAN": {"on_each_member's_sign": {"agree": 3, "disagree": 0}, "on_each_pair's_order": {"agree": 3, "disagree": 0}, "mean_difference": -0.66, "mean_absolute_difference_as_percent_of_the_mean_size": 103.1, "mean_absolute_difference_in_changes_between_members_as_percent_of_their_mean_size": 16.9}}}, {"quantity": "the mean over sites of the barrier of the lowest hop found at charge +2 (the vacancy moves), in eV", "methods_and_checks": ["Plane-wave PAW DFT, in periodic amorphous cells of about 72 metal atoms that a learned potential quenched and r²SCAN relaxed. r²SCAN found the structures, and the hybrids are single points there. DD-PBE0 has 1/ε∞ of exact exchange, and HISS is a double range-separated hybrid. \"HSE06, relaxed\" is no single point, but has each structure converged again in HSE06. At each charge DFT relaxed starting structures about the site, and for a full shell that stayed there a learned potential proposed more. The lowest form at the site was taken, which needn't be the lowest in the cell. Where hops were searched, it then settled, step by step, into any lower minimum that it reaches with its electrons kept, either over less than 0.2 eV or, if that minimum is no hop away, by a way no higher than its lowest hop. Values are for the settled form unless they say otherwise. A vacancy lies at that O site of the perfect film which is left over when all O are matched to those by the least movement, so it can move while trapped electrons stay on some of the same metals. An ionised one often settles at another site, and its main level then includes that move. Annealing, which wasn't done, would let an ionised one find lower sites and the glass close up further about it, and so raise its levels. A hop moves an O or H by over 1.5 Å to another site, or changes what an H is bonded to. It keeps any trapped electrons at every minimum and saddle on its way, and in r²SCAN has a barrier back of at least 0.15 eV. Its barrier is r²SCAN's highest saddle over the start, with no zero-point energy or correction for images. Where it has several, those within 0.1 eV of that one were tested too, and some lower ones, as where its prefactor is large. Its rate adds the waiting time over any of them that lengthens the wait by a quarter or more in some method. An untested one may still be the slowest. A rate is along that one way, and counts no time in any minimum but the start. A hop's end may fall further. A single hop may be undone, so these aren't the activation energies of diffusion. A hop is a site's lowest of its sort in r²SCAN, even where the defect would sooner ionise. A site has no value where none of that sort was converged, and may have none where its search suggests a lower one, so those that have one needn't be typical. Nor has it one in a method in which the hop is shallow, with a filled level at its start or a counted saddle over the conduction edge or within 0.3 eV of it. Two sites of a cell that give the same values, as where they lead to one form, count once. The methods share their sites, so they can agree on a difference that is only the sites' scatter, and the margin is only about one standard error of a difference. Against the RPA at the same structures, 36 barriers of defects with H were on average 12% lower in r²SCAN, and 7 to 8% in HSE06 and DD-PBE0, while HISS's scattered by 12%. For 24 of bare vacancies, the root mean square difference was 5% in HSE06 and DD-PBE0, 10% in r²SCAN and 14% in HISS. Converged again in cells eight times as large, in r²SCAN at the lower cutoff, 61 barriers moved by 0.10 eV (root mean square; 12% of their mean), and most where the defect rearranges the film widely. Nine more had saddles whose filled level lay over r²SCAN's conduction edge or within 0.3 eV of it, and at least four of those ionised. Even with their electrons kept at the defect, the nine fell by 25% on average (17% in HSE06 at those structures), and two by over 75%. We found no measured barrier or rate that is known to be this defect's, so these values are unchecked. Models of films' anneals and transistors' drift that were built on like calculations have missed their tests against measurements."], "members": [{"member": "In:Ga:Zn = 2:0:1, cooled at 30 K/ps", "note": "Over 28 of 32 sites, with a standard error of about 0.05.", "r²SCAN": 0.56, "HSE06": 0.59, "DD-PBE0": 0.59, "HISS": 0.66, "HSE06, relaxed": 0.6}, {"member": "In:Ga:Zn = 2:1:1, cooled at 10 K/ps", "note": "Over 28 of 32 sites, with a standard error of about 0.05.", "r²SCAN": 0.57, "HSE06": 0.58, "DD-PBE0": 0.59, "HISS": 0.63, "HSE06, relaxed": 0.58}, {"member": "In:Ga:Zn = 2:3:1, cooled at 10 K/ps", "note": "Over 31 of 32 sites, with a standard error of about 0.08.", "r²SCAN": 0.63, "HSE06": 0.63, "DD-PBE0": 0.64, "HISS": 0.66, "HSE06, relaxed": 0.64}], "agreement": {"margin": 0.12, "all methods": {"on_each_member's_sign": {"agree": 3, "disagree": 0}, "on_each_pair's_order": {"agree": 0, "disagree": 0, "too_close_to_tell": 3}}, "HSE06 against r²SCAN": {"on_each_member's_sign": {"agree": 3, "disagree": 0}, "on_each_pair's_order": {"agree": 0, "disagree": 0, "too_close_to_tell": 3}, "mean_difference": 0.0133, "mean_absolute_difference_as_percent_of_the_mean_size": 2.3, "mean_absolute_difference_in_changes_between_members_as_percent_of_their_mean_size": null}, "DD-PBE0 against r²SCAN": {"on_each_member's_sign": {"agree": 3, "disagree": 0}, "on_each_pair's_order": {"agree": 0, "disagree": 0, "too_close_to_tell": 3}, "mean_difference": 0.02, "mean_absolute_difference_as_percent_of_the_mean_size": 3.4, "mean_absolute_difference_in_changes_between_members_as_percent_of_their_mean_size": null}, "HISS against r²SCAN": {"on_each_member's_sign": {"agree": 3, "disagree": 0}, "on_each_pair's_order": {"agree": 0, "disagree": 0, "too_close_to_tell": 3}, "mean_difference": 0.0633, "mean_absolute_difference_as_percent_of_the_mean_size": 10.8, "mean_absolute_difference_in_changes_between_members_as_percent_of_their_mean_size": null}, "HSE06, relaxed against r²SCAN": {"on_each_member's_sign": {"agree": 3, "disagree": 0}, "on_each_pair's_order": {"agree": 0, "disagree": 0, "too_close_to_tell": 3}, "mean_difference": 0.02, "mean_absolute_difference_as_percent_of_the_mean_size": 3.4, "mean_absolute_difference_in_changes_between_members_as_percent_of_their_mean_size": null}}}, {"quantity": "the mean over sites of log10 of the rate per second of the lowest hop found at charge +2 (the vacancy moves), at 400 °C", "methods_and_checks": ["Plane-wave PAW DFT, in periodic amorphous cells of about 72 metal atoms that a learned potential quenched and r²SCAN relaxed. r²SCAN found the structures, and the hybrids are single points there. DD-PBE0 has 1/ε∞ of exact exchange, and HISS is a double range-separated hybrid. \"HSE06, relaxed\" is no single point, but has each structure converged again in HSE06. At each charge DFT relaxed starting structures about the site, and for a full shell that stayed there a learned potential proposed more. The lowest form at the site was taken, which needn't be the lowest in the cell. Where hops were searched, it then settled, step by step, into any lower minimum that it reaches with its electrons kept, either over less than 0.2 eV or, if that minimum is no hop away, by a way no higher than its lowest hop. Values are for the settled form unless they say otherwise. A vacancy lies at that O site of the perfect film which is left over when all O are matched to those by the least movement, so it can move while trapped electrons stay on some of the same metals. An ionised one often settles at another site, and its main level then includes that move. Annealing, which wasn't done, would let an ionised one find lower sites and the glass close up further about it, and so raise its levels. A hop moves an O or H by over 1.5 Å to another site, or changes what an H is bonded to. It keeps any trapped electrons at every minimum and saddle on its way, and in r²SCAN has a barrier back of at least 0.15 eV. Its barrier is r²SCAN's highest saddle over the start, with no zero-point energy or correction for images. Where it has several, those within 0.1 eV of that one were tested too, and some lower ones, as where its prefactor is large. Its rate adds the waiting time over any of them that lengthens the wait by a quarter or more in some method. An untested one may still be the slowest. A rate is along that one way, and counts no time in any minimum but the start. A hop's end may fall further. A single hop may be undone, so these aren't the activation energies of diffusion. A hop is a site's lowest of its sort in r²SCAN, even where the defect would sooner ionise. A site has no value where none of that sort was converged, and may have none where its search suggests a lower one, so those that have one needn't be typical. Nor has it one in a method in which the hop is shallow, with a filled level at its start or a counted saddle over the conduction edge or within 0.3 eV of it. Rates are from harmonic transition-state theory with quantum modes and no thermal expansion, times Skodje and Truhlar's tunnelling factor for a parabolic barrier. A prefactor is one saddle's rate divided by exp(−barrier/kT), so it includes the zero-point energy, which the barrier leaves out. Every method's rate has r²SCAN's prefactor, in which any other mode within 15 cm⁻¹ of zero counts as 15. Two sites of a cell that give the same values, as where they lead to one form, count once. The methods share their sites, so they can agree on a difference that is only the sites' scatter, and the margin is only about one standard error of a difference. Against the RPA at the same structures, 36 barriers of defects with H were on average 12% lower in r²SCAN, and 7 to 8% in HSE06 and DD-PBE0, while HISS's scattered by 12%. For 24 of bare vacancies, the root mean square difference was 5% in HSE06 and DD-PBE0, 10% in r²SCAN and 14% in HISS. Converged again in cells eight times as large, in r²SCAN at the lower cutoff, 61 barriers moved by 0.10 eV (root mean square; 12% of their mean), and most where the defect rearranges the film widely. Nine more had saddles whose filled level lay over r²SCAN's conduction edge or within 0.3 eV of it, and at least four of those ionised. Even with their electrons kept at the defect, the nine fell by 25% on average (17% in HSE06 at those structures), and two by over 75%. We found no measured barrier or rate that is known to be this defect's, so these values are unchecked. Models of films' anneals and transistors' drift that were built on like calculations have missed their tests against measurements."], "members": [{"member": "In:Ga:Zn = 2:0:1, cooled at 30 K/ps", "note": "Over 27 of 32 sites, with a standard error of about 0.32.", "r²SCAN": 8.7, "HSE06": 8.3, "DD-PBE0": 8.3, "HISS": 7.7, "HSE06, relaxed": 8.3}, {"member": "In:Ga:Zn = 2:1:1, cooled at 10 K/ps", "note": "Over 28 of 32 sites, with a standard error of about 0.39. At 1 of the 32 sites the hop is too fast for the theory in some method, and the mean takes its formula's rate all the same, up to kT/h.", "r²SCAN": 8.7, "HSE06": 8.6, "DD-PBE0": 8.5, "HISS": 8.2, "HSE06, relaxed": 8.6}, {"member": "In:Ga:Zn = 2:3:1, cooled at 10 K/ps", "note": "Over 31 of 32 sites, with a standard error of about 0.57. At 1 of the 32 sites the hop is too fast for the theory in some method, and the mean takes its formula's rate all the same, up to kT/h.", "r²SCAN": 8.1, "HSE06": 8.0, "DD-PBE0": 8.0, "HISS": 7.7, "HSE06, relaxed": 8.0}], "agreement": {"margin": 0.8, "all methods": {"on_each_member's_sign": {"agree": 3, "disagree": 0}, "on_each_pair's_order": {"agree": 0, "disagree": 0, "too_close_to_tell": 3}}, "HSE06 against r²SCAN": {"on_each_member's_sign": {"agree": 3, "disagree": 0}, "on_each_pair's_order": {"agree": 0, "disagree": 0, "too_close_to_tell": 3}, "mean_difference": -0.2, "mean_absolute_difference_as_percent_of_the_mean_size": 2.4, "mean_absolute_difference_in_changes_between_members_as_percent_of_their_mean_size": null}, "DD-PBE0 against r²SCAN": {"on_each_member's_sign": {"agree": 3, "disagree": 0}, "on_each_pair's_order": {"agree": 0, "disagree": 0, "too_close_to_tell": 3}, "mean_difference": -0.233, "mean_absolute_difference_as_percent_of_the_mean_size": 2.7, "mean_absolute_difference_in_changes_between_members_as_percent_of_their_mean_size": null}, "HISS against r²SCAN": {"on_each_member's_sign": {"agree": 3, "disagree": 0}, "on_each_pair's_order": {"agree": 0, "disagree": 0, "too_close_to_tell": 3}, "mean_difference": -0.633, "mean_absolute_difference_as_percent_of_the_mean_size": 7.5, "mean_absolute_difference_in_changes_between_members_as_percent_of_their_mean_size": null}, "HSE06, relaxed against r²SCAN": {"on_each_member's_sign": {"agree": 3, "disagree": 0}, "on_each_pair's_order": {"agree": 0, "disagree": 0, "too_close_to_tell": 3}, "mean_difference": -0.2, "mean_absolute_difference_as_percent_of_the_mean_size": 2.4, "mean_absolute_difference_in_changes_between_members_as_percent_of_their_mean_size": null}}}, {"quantity": "the mean over sites of the barrier of the lowest hop found at charge 0 (the vacancy moves), in eV", "methods_and_checks": ["Plane-wave PAW DFT, in periodic amorphous cells of about 72 metal atoms that a learned potential quenched and r²SCAN relaxed. r²SCAN found the structures, and the hybrids are single points there. DD-PBE0 has 1/ε∞ of exact exchange, and HISS is a double range-separated hybrid. \"HSE06, relaxed\" is no single point, but has each structure converged again in HSE06. At each charge DFT relaxed starting structures about the site, and for a full shell that stayed there a learned potential proposed more. The lowest form at the site was taken, which needn't be the lowest in the cell. Where hops were searched, it then settled, step by step, into any lower minimum that it reaches with its electrons kept, either over less than 0.2 eV or, if that minimum is no hop away, by a way no higher than its lowest hop. Values are for the settled form unless they say otherwise. A vacancy lies at that O site of the perfect film which is left over when all O are matched to those by the least movement, so it can move while trapped electrons stay on some of the same metals. An ionised one often settles at another site, and its main level then includes that move. Annealing, which wasn't done, would let an ionised one find lower sites and the glass close up further about it, and so raise its levels. A hop moves an O or H by over 1.5 Å to another site, or changes what an H is bonded to. It keeps any trapped electrons at every minimum and saddle on its way, and in r²SCAN has a barrier back of at least 0.15 eV. Its barrier is r²SCAN's highest saddle over the start, with no zero-point energy or correction for images. Where it has several, those within 0.1 eV of that one were tested too, and some lower ones, as where its prefactor is large. Its rate adds the waiting time over any of them that lengthens the wait by a quarter or more in some method. An untested one may still be the slowest. A rate is along that one way, and counts no time in any minimum but the start. A hop's end may fall further. A single hop may be undone, so these aren't the activation energies of diffusion. A hop is a site's lowest of its sort in r²SCAN, even where the defect would sooner ionise. A site has no value where none of that sort was converged, and may have none where its search suggests a lower one, so those that have one needn't be typical. Nor has it one in a method in which the hop is shallow, with a filled level at its start or a counted saddle over the conduction edge or within 0.3 eV of it. Two sites of a cell that give the same values, as where they lead to one form, count once. The methods share their sites, so they can agree on a difference that is only the sites' scatter, and the margin is only about one standard error of a difference. Against the RPA at the same structures, 36 barriers of defects with H were on average 12% lower in r²SCAN, and 7 to 8% in HSE06 and DD-PBE0, while HISS's scattered by 12%. For 24 of bare vacancies, the root mean square difference was 5% in HSE06 and DD-PBE0, 10% in r²SCAN and 14% in HISS. Converged again in cells eight times as large, in r²SCAN at the lower cutoff, 61 barriers moved by 0.10 eV (root mean square; 12% of their mean), and most where the defect rearranges the film widely. Nine more had saddles whose filled level lay over r²SCAN's conduction edge or within 0.3 eV of it, and at least four of those ionised. Even with their electrons kept at the defect, the nine fell by 25% on average (17% in HSE06 at those structures), and two by over 75%. We found no measured barrier or rate that is known to be this defect's, so these values are unchecked. Models of films' anneals and transistors' drift that were built on like calculations have missed their tests against measurements."], "members": [{"member": "In:Ga:Zn = 2:0:1, cooled at 30 K/ps", "note": "Over 7 of 32 sites, with a standard error of about 0.24. In r²SCAN the defect would probably ionise first at 6 of them, and the hop is shallow at 6 of them, where a larger cell would probably lower its barrier.", "DD-PBE0": 1.44, "HISS": 1.66}, {"member": "In:Ga:Zn = 2:1:1, cooled at 10 K/ps", "note": "Over 21 of 32 sites, with a standard error of about 0.16. In r²SCAN the defect would probably ionise first at 21 of them, and the hop is shallow at 18 of them, where a larger cell would probably lower its barrier.", "DD-PBE0": 1.97}, {"member": "In:Ga:Zn = 2:3:1, cooled at 10 K/ps", "note": "Over 17 of 32 sites, with a standard error of about 0.12. In r²SCAN the defect would probably ionise first at 16 of them, and the hop is shallow at 13 of them, where a larger cell would probably lower its barrier.", "DD-PBE0": 1.94, "HISS": 2.2}], "agreement": {"margin": 0.34, "HISS against DD-PBE0": {"on_each_member's_sign": {"agree": 2, "disagree": 0}, "on_each_pair's_order": {"agree": 1, "disagree": 0}, "mean_difference": 0.24, "mean_absolute_difference_as_percent_of_the_mean_size": 14.2, "mean_absolute_difference_in_changes_between_members_as_percent_of_their_mean_size": 8.0}}}, {"quantity": "the mean over sites of log10 of the rate per second of the lowest hop found at charge 0 (the vacancy moves), at 400 °C", "methods_and_checks": ["Plane-wave PAW DFT, in periodic amorphous cells of about 72 metal atoms that a learned potential quenched and r²SCAN relaxed. r²SCAN found the structures, and the hybrids are single points there. DD-PBE0 has 1/ε∞ of exact exchange, and HISS is a double range-separated hybrid. \"HSE06, relaxed\" is no single point, but has each structure converged again in HSE06. At each charge DFT relaxed starting structures about the site, and for a full shell that stayed there a learned potential proposed more. The lowest form at the site was taken, which needn't be the lowest in the cell. Where hops were searched, it then settled, step by step, into any lower minimum that it reaches with its electrons kept, either over less than 0.2 eV or, if that minimum is no hop away, by a way no higher than its lowest hop. Values are for the settled form unless they say otherwise. A vacancy lies at that O site of the perfect film which is left over when all O are matched to those by the least movement, so it can move while trapped electrons stay on some of the same metals. An ionised one often settles at another site, and its main level then includes that move. Annealing, which wasn't done, would let an ionised one find lower sites and the glass close up further about it, and so raise its levels. A hop moves an O or H by over 1.5 Å to another site, or changes what an H is bonded to. It keeps any trapped electrons at every minimum and saddle on its way, and in r²SCAN has a barrier back of at least 0.15 eV. Its barrier is r²SCAN's highest saddle over the start, with no zero-point energy or correction for images. Where it has several, those within 0.1 eV of that one were tested too, and some lower ones, as where its prefactor is large. Its rate adds the waiting time over any of them that lengthens the wait by a quarter or more in some method. An untested one may still be the slowest. A rate is along that one way, and counts no time in any minimum but the start. A hop's end may fall further. A single hop may be undone, so these aren't the activation energies of diffusion. A hop is a site's lowest of its sort in r²SCAN, even where the defect would sooner ionise. A site has no value where none of that sort was converged, and may have none where its search suggests a lower one, so those that have one needn't be typical. Nor has it one in a method in which the hop is shallow, with a filled level at its start or a counted saddle over the conduction edge or within 0.3 eV of it. Rates are from harmonic transition-state theory with quantum modes and no thermal expansion, times Skodje and Truhlar's tunnelling factor for a parabolic barrier. A prefactor is one saddle's rate divided by exp(−barrier/kT), so it includes the zero-point energy, which the barrier leaves out. Every method's rate has r²SCAN's prefactor, in which any other mode within 15 cm⁻¹ of zero counts as 15. Two sites of a cell that give the same values, as where they lead to one form, count once. The methods share their sites, so they can agree on a difference that is only the sites' scatter, and the margin is only about one standard error of a difference. Against the RPA at the same structures, 36 barriers of defects with H were on average 12% lower in r²SCAN, and 7 to 8% in HSE06 and DD-PBE0, while HISS's scattered by 12%. For 24 of bare vacancies, the root mean square difference was 5% in HSE06 and DD-PBE0, 10% in r²SCAN and 14% in HISS. Converged again in cells eight times as large, in r²SCAN at the lower cutoff, 61 barriers moved by 0.10 eV (root mean square; 12% of their mean), and most where the defect rearranges the film widely. Nine more had saddles whose filled level lay over r²SCAN's conduction edge or within 0.3 eV of it, and at least four of those ionised. Even with their electrons kept at the defect, the nine fell by 25% on average (17% in HSE06 at those structures), and two by over 75%. We found no measured barrier or rate that is known to be this defect's, so these values are unchecked. Models of films' anneals and transistors' drift that were built on like calculations have missed their tests against measurements."], "members": [{"member": "In:Ga:Zn = 2:0:1, cooled at 30 K/ps", "note": "Over 7 of 32 sites, with a standard error of about 1.51. In r²SCAN the defect would probably ionise first at 6 of them, and the hop is shallow at 6 of them, where a larger cell would probably lower its barrier.", "DD-PBE0": 3.0, "HISS": 1.3}, {"member": "In:Ga:Zn = 2:1:1, cooled at 10 K/ps", "note": "Over 21 of 32 sites, with a standard error of about 1.07. In r²SCAN the defect would probably ionise first at 21 of them, and the hop is shallow at 18 of them, where a larger cell would probably lower its barrier.", "DD-PBE0": -0.5}, {"member": "In:Ga:Zn = 2:3:1, cooled at 10 K/ps", "note": "Over 17 of 32 sites, with a standard error of about 0.96. In r²SCAN the defect would probably ionise first at 16 of them, and the hop is shallow at 13 of them, where a larger cell would probably lower its barrier.", "DD-PBE0": -0.4, "HISS": -2.3}], "agreement": {"margin": 2.14, "HISS against DD-PBE0": {"on_each_member's_sign": {"agree": 0, "disagree": 0, "too_close_to_tell": 2}, "on_each_pair's_order": {"agree": 1, "disagree": 0}, "mean_difference": -1.8, "mean_absolute_difference_as_percent_of_the_mean_size": null, "mean_absolute_difference_in_changes_between_members_as_percent_of_their_mean_size": 5.9}}}]}